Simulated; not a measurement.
{"formula": "Ca2ScGaS5", "space_group": "Cmc2_1", "property": "refractive index and optical absorption", "method": {"name": "r²SCAN by independent particles, moved to HSE06's gap, without excitons, local fields, phonons or spin–orbit coupling", "program": "dft", "known_error": "In our tests on 54 crystals with direct gaps over 1.2 eV, it missed the refractive index measured below the gap by 3% on average, while Abbe numbers were about a quarter too high, and absorption near the edge was often only half the measured."}, "notes": ["The onsets share the error of HSE06's gap. In our tests on 150 semiconductors to which it gave 1 to 4 eV, HSE06 missed the measured gap by 0.3 eV on average, and was up to about 1 eV too narrow in ionic ones.", "The remaining notes are on the crystal's structure and ground state.", "The gap in r²SCAN is typically 20 to 30% too narrow, by our tests."], "structure": {"cell": {"a": 3.762, "b": 16.899, "c": 11.946}, "sites": [["Ca", "4a", 0, 0.1141, 0], ["Ca", "4a", 0, 0.1299, 0.3563], ["Sc", "4a", 0, 0.2108, 0.6486], ["Ga", "4a", 0, 0.4425, 0.2409], ["S", "4a", 0, 0.0482, 0.6309], ["S", "4a", 0, 0.289, 0.0045], ["S", "4a", 0, 0.3119, 0.3007], ["S", "4a", 0, 0.3567, 0.6725], ["S", "4a", 0, 0.497, 0.9045]], "relaxed_in": "r²SCAN", "starting_structure": "a calculated one from the Alexandria database"}, "values": {"refractive_index_at_long_wavelengths": 2.38, "electronic_permittivity": 5.67, "refractive_index_at_589_nm": 2.51, "refractive_index_at_589_nm_by_polarisation": {"along a": 2.53, "along b": 2.47, "along c": 2.51}, "birefringence_at_long_wavelengths": 0.042, "birefringence_at_589_nm": 0.06, "abbe_number": 14, "onset_of_direct_absorption_at_1_per_μm_eV": 3.24, "onset_above_band_gap_eV": 0.48, "onset_of_direct_absorption_at_10_per_μm_eV": 3.84, "direct_absorption_at_589_nm_per_μm": 0, "efficiency_of_an_ideal_solar_cell_0.5_μm_thick_by_direct_absorption_percent": 2.4}, "ground_state": {"method": "r²SCAN", "program": "dft", "energy_above_hull_meV_per_atom": 31, "magnetic_order": "none"}, "notes_on_the_results": {"notes": ["Every transition is moved up by 0.67 eV, which makes the least direct gap 2.92 eV, as in HSE06. The band gap in HSE06 is 2.77 eV, and without phonons nothing is absorbed between the two.", "The transition across r²SCAN's least direct gap, at Γ, is forbidden or nearly so: its Kane energy 2|p|²/m is under 0.01 eV. The first transition at that point whose mean Kane energy is 1 eV or more lies 0.31 eV higher.", "Direct absorption that is under 1 per μm, but can still matter in a thick piece, begins at the least direct gap of 2.92 eV.", "Some polarisation reaches 1 per μm at 3.21 eV, and at 3.34 eV all of them do, a spread of 0.13 eV. By axis, it is first reached at 3.34 eV along a, 3.30 eV along b and 3.21 eV along c.", "Up to 10 eV, the mean ε₂, smoothed, has peaks of 6.1 at 4.6 eV and 9.9 at 6.8 eV.", "Sunlight (AM1.5G) offers 3.4 mA/cm² above the band gap of 2.77 eV, of which a film 500 nm thick on a mirror, with no reflection at its front, absorbs 1.1 by direct transitions. With only the radiative loss of a perfect absorber with that gap, a film's efficiency would be 2.4%."]}, "run_times": {"this_property": ["HSE06 single point with band energies (18 atoms, 24 k-points, bands at 2 k-points): 38 s on 16 vCPUs (AMD EPYC).", "r²SCAN single point with independent-particle optics, 2 runs (18 atoms, 81 k-points): 47 s (1 k-point for the optics, 60 empty bands) and 15 min (103 empty bands) on 4 vCPUs (AMD EPYC).", "Together these used 72 vCPU-minutes."]}}